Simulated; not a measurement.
{"material": "amorphous Ga₆₁Sn₂₉Ge₁₀ oxide", "family": "amorphous oxide semiconductors", "design": {"base": "Ga", "second": "Sn", "second_percent": 29, "third": "Ge", "third_percent": 10, "fourth": null, "fourth_percent": 0}, "nominal_atomic_percent": {"Ga": 22.63, "Ge": 3.71, "O": 62.89, "Sn": 10.76}, "method": "One cell of this glass, which learned potentials quenched from the melt and DFT then relaxed. One cell's values scatter about the glass's. Springs kept the hot anions from pairing. So fast a quench leaves more disorder than a real glass has, and the composition may really crystallise or unmix. VASP then calculated the cells in r²SCAN+rVV10 at one k-point, without spin. A cell counts as relaxed if no force is over 0.15 eV/Å. A learned potential proposes how the ions follow a strain or a field, and directions in which it slides are pinned. That can leave one cell's modulus a fifth too high. The moduli are Voigt's averages, an upper bound. Neighbours are counted within 1.32 times the cation's usual distance to its three nearest anions, and their means are over the cations. The mean bond length averages each kind of bond's median. The formation energy is from the elements' crystals and molecules, whose runs had their own cutoff and k-meshes, with no correction. The electrons' responses are plain r²SCAN's. The spectrum is of independent electrons on a finer mesh, with the empty bands raised by HSE06's shift. Tauc's line is fitted where α is 30,000 to 200,000 per cm, and no gap is given where it ends well below the cells' lowest transitions. The index is at 633 nm, from ε∞ in a finite field, with that spectrum's dispersion.", "check_against_measurements": {"summary": "Against measurements on dense films and bulk glasses of oxides and oxynitrides, this method's mean error, and its root-mean-square error in a change, were: density 1% low and 5% (45 cases); Young's modulus 18% low and 21% (29 cases); index 1% high and 3% (34 cases); dielectric constant κ 3% low and 37% (76 cases); Tauc gap 13% low and 23% (31 cases, and 1 with no value). Over amorphous materials of all sorts, they were 1% high and 2% for 50 bond lengths, and 1% high and 13% for 53 coordination numbers. No formation energy or thermal conductivity was compared.", "properties": {"density": {"bar": "met", "least_change_taken_as_resolved": "12%"}, "Young's modulus": {"bar": "missed, with an error in a change of 21% (23% among films), against a bar of 11% and 64% for predicting no change", "least_change_taken_as_resolved": "26%"}, "refractive index": {"bar": "missed, with an error in a change of 4.1% among films, against a bar of 3.5% and 19% for predicting no change", "least_change_taken_as_resolved": "7%"}, "dielectric constant κ": {"bar": "missed, with an error in a change of 37% (45% among films), against a bar of 15% and 90% for predicting no change", "least_change_taken_as_resolved": "57%"}, "mean bond length": {"bar": "missed, with an error in a change of 2.7% among films, against a bar of 2% and 22% for predicting no change", "least_change_taken_as_resolved": "4%"}, "mean coordination number": {"bar": "missed, with an error in a change of 13% (15% among films), against a bar of 10% and 69% for predicting no change", "least_change_taken_as_resolved": "17%"}}}, "atoms_in_the_cell": {"Ga": 22, "Ge": 3, "O": 61, "Sn": 11}, "density_g_per_cm3": 5.754, "youngs_modulus_gpa": 122.54, "mean_coordination": 5.194, "mean_bond_length_angstrom": 1.963, "formation_energy_ev_per_atom": -1.877, "bulk_modulus_gpa": 105.522, "shear_modulus_gpa": 46.898, "failures": [], "structure_from_the_learned_potential": {"cubic_cell_side_angstrom": 10.522, "positions_angstrom": {"Ga": [[3.895, 8.345, 7.937], [7.71, 6.53, 7.799], [5.268, 0.677, 6.874], [6.541, 2.493, 9.567], [2.522, 3.468, 7.864], [1.644, 4.627, 4.534], [0.246, 3.109, 0.506], [6.811, 3.755, 6.637], [5.369, 1.031, 1.99], [7.698, 0.146, 3.62], [7.298, 5.35, 3.904], [8.568, 0.263, 0.516], [2.798, 6.412, 2.382], [5.373, 4.713, 1.28], [5.993, 8.224, 3.161], [10.458, 8.141, 7.555], [2.074, 1.599, 5.37], [1.823, 6.04, 9.514], [6.696, 10.035, 8.919], [4.771, 5.289, 8.678], [8.331, 9.412, 6.122], [3.655, 0.376, 9.371]], "Ge": [[4.707, 2.707, 4.803], [3.209, 3.078, 0.193], [10.336, 5.618, 1.84]], "O": [[2.235, 7.292, 0.784], [2.829, 3.226, 4.641], [3.884, 5.035, 2.222], [5.899, 3.66, 8.263], [4.998, 2.339, 3.152], [10.088, 10.173, 9.972], [0.09, 4.148, 5.421], [0.5, 1.821, 4.057], [5.935, 6.171, 7.282], [9.775, 3.955, 2.04], [1.329, 9.808, 1.781], [6.226, 2.052, 5.933], [6.831, 4.488, 2.363], [9.832, 9.904, 7.291], [5.439, 4.313, 5.147], [1.896, 2.668, 1.205], [10.075, 7.381, 1.408], [3.783, 4.586, 7.129], [7.992, 1.051, 9.151], [9.068, 9.978, 2.368], [1.239, 4.929, 8.002], [3.407, 6.759, 8.676], [8.336, 4.803, 7.595], [4.939, 3.01, 0.515], [6.936, 1.331, 1.089], [7.984, 7.176, 9.424], [1.206, 5.584, 2.951], [7.684, 8.761, 4.401], [4.106, 8.007, 6.038], [9.016, 0.317, 4.962], [7.332, 9.501, 0.046], [1.404, 2.231, 6.981], [0.457, 7.414, 9.174], [3.772, 10.175, 7.64], [7.625, 3.693, 10.391], [9.149, 2.313, 6.876], [3.937, 1.362, 5.718], [9.569, 1.743, 1.044], [6.775, 9.959, 7.02], [1.558, 8.087, 6.821], [0.18, 8.495, 4.129], [8.84, 7.632, 6.739], [7.329, 7.555, 2.013], [4.081, 0.377, 0.861], [5.93, 6.659, 4.238], [2.694, 6.129, 4.879], [3.114, 8.116, 3.201], [7.952, 4.113, 5.131], [2.962, 2.102, 9.211], [0.553, 5.085, 0.25], [5.476, 1.007, 8.886], [2.52, 9.467, 9.936], [9.052, 6.001, 3.386], [5.956, 10.162, 3.183], [1.966, 10.332, 4.703], [8.003, 2.011, 3.419], [5.573, 5.825, 10.346], [4.985, 8.117, 1.502], [5.403, 8.626, 9.123], [10.483, 2.759, 9.161], [3.128, 4.559, 9.751]], "Sn": [[9.297, 2.557, 4.858], [9.847, 1.022, 8.381], [0.664, 8.678, 0.165], [4.548, 6.033, 5.742], [6.49, 7.632, 0.098], [0.338, 10.428, 3.465], [10.131, 4.012, 7.469], [8.019, 2.992, 1.643], [2.253, 8.291, 5.034], [9.022, 7.953, 3.077], [3.27, 9.115, 1.332]]}}, "structure_relaxed_by_dft": {"cubic_cell_side_angstrom": 10.519, "positions_angstrom": {"Ga": [[3.889, 8.341, 7.932], [7.708, 6.532, 7.801], [5.267, 0.671, 6.869], [6.547, 2.487, 9.57], [2.522, 3.464, 7.861], [1.64, 4.632, 4.534], [0.25, 3.113, 0.52], [6.809, 3.753, 6.641], [5.359, 1.046, 1.977], [7.683, 0.155, 3.619], [7.282, 5.348, 3.907], [8.571, 0.26, 0.512], [2.8, 6.409, 2.389], [5.376, 4.707, 1.276], [5.972, 8.223, 3.16], [10.46, 8.135, 7.55], [2.072, 1.601, 5.363], [1.822, 6.032, 9.524], [6.698, 10.027, 8.914], [4.765, 5.287, 8.675], [8.334, 9.414, 6.117], [3.653, 0.37, 9.365]], "Ge": [[4.712, 2.708, 4.804], [3.21, 3.066, 0.202], [10.315, 5.619, 1.856]], "O": [[2.234, 7.281, 0.782], [2.834, 3.233, 4.638], [3.894, 5.033, 2.233], [5.889, 3.66, 8.27], [4.999, 2.353, 3.148], [10.094, 10.17, 9.964], [0.09, 4.149, 5.433], [0.5, 1.829, 4.053], [5.934, 6.174, 7.275], [9.776, 3.945, 2.075], [1.33, 9.806, 1.777], [6.234, 2.049, 5.928], [6.84, 4.49, 2.356], [9.846, 9.906, 7.28], [5.446, 4.321, 5.146], [1.902, 2.667, 1.23], [10.074, 7.393, 1.412], [3.779, 4.585, 7.112], [8.002, 1.049, 9.142], [9.06, 9.979, 2.367], [1.239, 4.929, 8.0], [3.401, 6.753, 8.679], [8.333, 4.802, 7.606], [4.95, 2.993, 0.513], [6.942, 1.334, 1.082], [7.993, 7.182, 9.431], [1.201, 5.592, 2.955], [7.674, 8.761, 4.403], [4.113, 8.015, 6.028], [9.023, 0.326, 4.958], [7.321, 9.497, 0.058], [1.395, 2.209, 6.99], [0.455, 7.402, 9.17], [3.76, 10.173, 7.628], [7.65, 3.69, 10.386], [9.144, 2.313, 6.877], [3.933, 1.358, 5.715], [9.583, 1.735, 1.06], [6.776, 9.955, 7.012], [1.573, 8.098, 6.822], [0.176, 8.499, 4.132], [8.84, 7.627, 6.73], [7.322, 7.549, 2.015], [4.073, 0.371, 0.853], [5.917, 6.66, 4.236], [2.691, 6.142, 4.873], [3.13, 8.126, 3.197], [7.958, 4.12, 5.132], [2.951, 2.097, 9.215], [0.546, 5.08, 0.263], [5.475, 1.002, 8.888], [2.513, 9.449, 9.924], [9.048, 6.006, 3.387], [5.937, 10.161, 3.17], [1.978, 10.33, 4.682], [7.993, 2.019, 3.422], [5.581, 5.822, 10.338], [4.979, 8.107, 1.489], [5.398, 8.619, 9.121], [10.479, 2.764, 9.165], [3.128, 4.552, 9.758]], "Sn": [[9.291, 2.561, 4.86], [9.86, 1.025, 8.374], [0.659, 8.67, 0.163], [4.542, 6.034, 5.739], [6.489, 7.631, 0.102], [0.335, 10.432, 3.455], [10.125, 4.012, 7.477], [8.028, 2.994, 1.646], [2.258, 8.298, 5.028], [9.014, 7.959, 3.075], [3.265, 9.103, 1.318]]}}, "run_times": ["melt and quench on the learned potential PET-MAD-S 1.6 (with VASP's single points, to correct its pressure), 6 runs (97 to 102 atoms): 2,417 to 4,539 s each on 16 vCPUs (AMD EPYC, Intel Xeon).", "r²SCAN+rVV10 relaxation in VASP, 6 runs (97 to 102 atoms): 725 to 2,841 s each on 16 vCPUs (AMD EPYC).", "r²SCAN response to a field in VASP, 4 runs (97 to 102 atoms): 2,376 to 3,998 s each on 16 vCPUs (AMD EPYC).", "r²SCAN+rVV10 force constants in VASP, 4 runs (97 to 102 atoms): 1,511 to 3,268 s each on 16 vCPUs (AMD EPYC).", "r²SCAN+rVV10 elastic constants in VASP, 6 runs (97 to 102 atoms): 1,911 to 3,007 s each on 16 vCPUs (AMD EPYC).", "HSE06 levels in VASP, 4 runs (97 to 102 atoms): 265 to 453 s each on 16 vCPUs (AMD EPYC, Intel Xeon).", "r²SCAN optical spectrum in VASP, 4 runs (97 to 102 atoms): 1,542 to 2,982 s each on 16 vCPUs (AMD EPYC)."]}